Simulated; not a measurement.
{"formula": "Co6OF11", "space_group": "C2", "property": "a calculation that gave no result", "of": {"calculation": "magnetocrystalline anisotropy", "settings": {"functional": "r2SCAN", "self-consistent": false}}, "method": {"name": "magnetocrystalline anisotropy, for the crystal as relaxed in r²SCAN+U (U = 2.3 eV on Co)", "program": "dft"}, "notes": ["The remaining notes are on the crystal's structure and ground state.", "In our tests on five chlorides and bromides, the gap in r²SCAN with a U was up to 1.5 eV too narrow. We have tested no fluoride, whose gap may be several eV too narrow.", "r²SCAN+U can choose the wrong magnetic order, or give one to a crystal that really has none."], "structure": {"cell": {"a": 9.189, "b": 6.522, "c": 7.373, "beta": 111.03}, "sites": [["Co", "2a", 0, 0, 0], ["Co", "2b", 0, 0.0383, 0.5], ["Co", "4c", 0.16, 0.5376, 0.1611], ["Co", "4c", 0.168, 0.5374, 0.6672], ["O", "2a", 0, 0.7325, 0], ["F", "2a", 0, 0.3134, 0], ["F", "4c", 0.0637, 0.5338, 0.3691], ["F", "4c", 0.0968, 0.037, 0.2927], ["F", "4c", 0.1704, 0.2322, 0.6647], ["F", "4c", 0.1703, 0.8429, 0.6672], ["F", "4c", 0.2284, 0.0326, 0.0335]], "relaxed_in": "r²SCAN+U (U = 2.3 eV on Co)", "starting_structure": "a calculated one from the Materials Project"}, "ground_state": {"method": "r²SCAN+U", "program": "dft", "energy_above_hull_meV_per_atom": 23, "magnetic_order": "ferrimagnetic", "kind_of_order_is_decided_in_this_method": false}, "notes_on_the_results": {"notes": ["The anisotropy is not settled, since the spins' response to spin–orbit coupling comes out unstable. An unstable response may be the method's fault, or the calculated collinear order may be no minimum."]}, "run_times": {"this_calculation": ["r²SCAN single point with force-theorem magnetic anisotropy, stopped by an error, 3 runs (18 atoms, 48 k-points, spin-polarised): 77 s to 3.5 min each on 16 vCPUs (Intel Xeon), summing to 6.3 min."]}}